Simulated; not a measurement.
{"formula": "Ta5Nb7", "space_group": "Cmmm", "property": "optical response and colour of a metal", "method": {"name": "r²SCAN", "program": "dft", "known_error": "In our tests on 21 metals, its reflectance near 633 nm missed the measured one by 4 percentage points in the median, but by 19 to 28 in copper, TiN and AuAl₂, and in an earlier test by 38 in VN."}, "notes": ["The spectrum is that of independent particles, without local fields or spin–orbit coupling. The free electrons' damping isn't calculated, but taken as 0.1 eV. The transitions between bands are smeared by 0.1 eV, and their lifetimes, which would smooth peaks and dips, are left out.", "A reflectance is a flat surface's at normal incidence, and the colour is that of its mirror reflection in daylight. They and ε are means over polarisations. The film is free-standing and has that mean ε, and the sunlight is AM1.5G. The sphere is far smaller than the wavelength, and a value for a range is a mean over photon energy. The dip is the lowest clear local minimum from 390 to 750 nm, and its place is only rough.", "The lowest plasmon is taken as the first energy at which ε₁ rises through zero with an ε₂ under 2, or under 5 if that zero is sharp. The strongest peak of energy loss can lie far higher. Over 8 eV ε₁ often grazes zero, so the plasmon can be many eV wide, and another zero could have counted. Its energy hasn't been tested against measurement."], "structure": {"cell": {"a": 6.61, "b": 19.824, "c": 3.301}, "sites": [["Ta", "2a", 0, 0, 0], ["Ta", "4f", 0.25, 0.25, 0.5], ["Ta", "4i", 0, 0.165, 0], ["Nb", "2b", 0.5, 0, 0], ["Nb", "4i", 0, 0.333, 0], ["Nb", "8q", 0.248, 0.4165, 0.5]], "relaxed_in": "r²SCAN", "starting_structure": "a calculated one from the Alexandria database"}, "values": {"unscreened_plasma_energy_of_free_electrons_eV": 7.55, "least_unscreened_plasma_energy_over_polarisations_eV": 6.75, "polarisation_of_plasmon_and_onset": "along c", "lowest_plasmon_eV": 13.59, "interband_onset_eV": null, "reflectance_percent": {"450 nm": 51, "550 nm": 46, "633 nm": 50, "650 nm": 53}, "permittivity_at_633_nm": {"ε1": -2.4, "ε2": 12}, "dip_in_reflectance": {"wavelength_nm": 580, "reflectance_percent": 46}, "interband_ε2": {"0.5 eV": 40, "0.75 eV": 13, "1 eV": 9.1, "1.25 eV": 10, "1.5 eV": 10, "2 eV": 11, "3 eV": 19, "5 eV": 22}, "plasmonic_quality_−ε1/ε2_at_633_nm": 0.21, "colour_CIELAB": {"L*": 74, "a*": 3, "b*": -3, "C*": 4}, "sunlight_absorbed_by_an_opaque_piece_percent": 31, "daylight_through_a_10_nm_film_percent": 30, "width_of_hyperbolic_range_eV": 0.0, "absorption_of_a_small_sphere_in_water_um2_per_um3": {"400 to 700 nm": 15, "700 to 1350 nm": 4.3}, "mean_interband_ε2_from_800_to_2500_nm": 13}, "ground_state": {"method": "r²SCAN", "program": "dft", "energy_above_hull_meV_per_atom": 3, "magnetic_order": "none"}, "notes_on_the_results": {"notes": ["The free electrons' plasma energy is 7.55 eV (7.9 along a, 6.8 along b and 8.0 along c). The plasmon is given for light polarised along c, where the crystal conducts best. That polarisation's ε₁ first rises through zero at 2.06 eV, but with an ε₂ of 13 that is too damped to count as a plasmon. The lowest zero that is sharp, or has little loss, is the plasmon at 13.59 eV.", "Up to 8 eV, the mean ε₂ of the transitions between bands has local peaks of 19 at 2.9 eV and 22 at 5.0 eV. For light polarised along c, the ε₂ of the transitions between bands is already over 1 at 0.3 eV, the lowest energy that is looked at, so no onset is given. A clear window, in which it stays under 1 just above the plasmon, is looked for only where the plasmon lies under 5 eV.", "Between 0.5 and 5 eV, a small sphere of it in water absorbs with its most prominent peak at 4.01 eV, where its cross-section for each volume is 29 μm² per μm³ and ε is 1.1 + 13i. The sphere's plasmon needs ε₁ near −3.5 and a small ε₂.", "From 4.86 eV to 4.96 eV, ε₁ is negative for one polarisation and positive for another. But to count as hyperbolic it has to be larger in size than ε₂ in both, and no such range is 0.05 eV wide. Within that stretch it comes nearest at 4.90 eV, where ε is 0.42 + 22i along a, 0.89 + 21i along b and −1.2 + 22i along c."]}, "run_times": {"this_property": ["r²SCAN single point with independent-particle optics (12 atoms, 320 k-points, 160-point k-mesh for the optics, 207 bands, k·p interpolation between the k-points): 4.2 min on 4 vCPUs (AMD EPYC)."]}}